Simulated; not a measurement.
{"material": "amorphous Sc₀.₆Sn₀.₄O₁.₇ on GaAs", "family": "amorphous insulators on silicon, germanium and other cubic channels", "design": {"channel": "GaAs", "host": "Sc", "guest": "Sn", "share": 0.4, "nitrogen": 0}, "what": "one periodic stack of amorphous Sc₀.₆Sn₀.₄O₁.₇ and GaAs(001), with two interfaces", "formula": "Ga48Sc30Sn20As40O97", "method": "A stack is periodic, with two abrupt interfaces on GaAs(001), and has no native oxide, interlayer, hydrogen or fixed charge. Both of the channel's faces end in Ga. The insulator has just enough extra anions to take the electrons of the faces' cut bonds. The insulator was melted and quenched between the faces by the learned potential PET-MAD, with every mass set to 25 u, under restraints that keep the channel whole, its back bonds free of anions, the anions apart and the film unpolarised. Then r²SCAN relaxed it for up to about eight steps at one k-point, with the channel's inner planes held, and lined up the two sides by the potentials at their atoms. The insulator's edges are medians over 6 cells of the glass alone, which PET-MAD quenched and r²SCAN relaxed. They are from PBE0 with 1/ε∞ of exact exchange, in one snapshot of PET-MAD's zero-point and 300 K vibrations. The channel's edges are HSE06's at r²SCAN's lattice, with the valence edge raised as spin–orbit coupling raises r²SCAN's. The code is our DFT code, but for the channel's lattice and spin–orbit shift and the glass's ε∞, which are VASP's.", "check_against_measurements": {"summary": "This method failed its check, against internal photoemission from one group on 12 channels and photoemission from seven groups on silicon. Between channels, a change in the insulator's conduction edge over the channel's valence edge was 0.68 eV off (root mean square), where 0.5 was allowed and predicting no change gives 0.70. A change of insulator was 0.69 eV off for electrons, against 0.64, and 0.87 for holes, against 0.92. Without silica, both were about twice as far off as predicting no change. Against internal photoemission, the conduction edges of insulators other than silica lay 0.5 eV too low on silicon, on average, and 0.5 eV too high on germanium. Barriers for holes were 0.7 eV too high on average, and Al₂O₃'s and HfO₂'s on silicon 0.9 to 2.3 eV too high. Nine of the alloy channels weren't compared, SiGe among them. The channel's gap, which the barrier for electrons subtracts, is unchecked, as are the density, the permittivity and the bonds.", "properties": {}}, "caveats": ["The potential feels no long-range field, and it sets where the ions near the interface end up, and so the interface's dipole. Melting eight pairs again in r²SCAN moved their mean barriers by up to 0.7 eV, and the standard errors leave that out.", "A stack has a gap if r²SCAN gives it over 0.3 eV at its one k-point. The others are averaged in, and the mean is unsound if they are the majority.", "By our own rule, a cell is partly crystallised if its cations' strongest Bragg peak is over half a perfect crystal's. Glassy ones have 0.15 to 0.4 of it, and some lie between.", "The hybrid's gaps of these glasses can miss those of real films by about 2 eV either way. Silica's is 9.9 eV against a measured 8.9 (Afanas'ev and Stesmans, 2000)."], "this_stack": {"electron_barrier_ev": null, "hole_barrier_ev": null, "r2scan_gap_at_one_k_point_ev": 0.196}, "mean_of_all_stacks": {"electron_barrier_ev": null, "hole_barrier_ev": null, "percent_with_a_gap": 30.0}, "partly_crystallised": false, "strongest_bragg_peak_of_the_cations": 0.216, "mean_atom_of_the_channel_faces": {"bonds_to_insulator_anions": 2.062, "bonds_to_insulator_cations": 0.188, "bonds_along_the_face": 0.0, "share_with_under_four_bonds": 0.0}, "largest_force_left_ev_angstrom": 0.782, "quench_ps": 14.7, "structure_from_learned_potential": {"lattice_angstrom": [[11.336, 0.0, 0.0], [0.0, 11.336, 0.0], [0.0, 0.0, 31.542]], "sites_fractional": [["Ga", 0.9849, 0.997, 0.449], ["Ga", 0.2749, 0.2863, 0.4408], ["Ga", 0.9677, 0.4971, 0.4643], ["Ga", 0.2568, 0.7811, 0.4612], ["Ga", 0.489, 0.9898, 0.4513], ["Ga", 0.7792, 0.26, 0.455], ["Ga", 0.5046, 0.5002, 0.4475], ["Ga", 0.7765, 0.7711, 0.4472], ["As", 0.1163, 0.3905, 0.4062], ["As", 0.3807, 0.1273, 0.4036], ["As", 0.1279, 0.8786, 0.4076], ["As", 0.3727, 0.639, 0.4093], ["As", 0.6351, 0.3714, 0.4061], ["As", 0.8786, 0.1322, 0.4022], ["As", 0.6274, 0.88, 0.406], ["As", 0.8765, 0.62, 0.4046], ["Ga", 0.0074, 0.2564, 0.36], ["Ga", 0.2508, 0.0011, 0.3608], ["Ga", 0.0031, 0.7485, 0.362], ["Ga", 0.251, 0.5068, 0.3625], ["Ga", 0.5072, 0.2532, 0.3602], ["Ga", 0.7513, 0.0057, 0.3601], ["Ga", 0.4996, 0.752, 0.3616], ["Ga", 0.751, 0.5004, 0.3602], ["As", 0.125, 0.125, 0.3145], ["As", 0.375, 0.375, 0.3145], ["As", 0.125, 0.625, 0.3145], ["As", 0.375, 0.875, 0.3145], ["As", 0.625, 0.125, 0.3145], ["As", 0.875, 0.375, 0.3145], ["As", 0.625, 0.625, 0.3145], ["As", 0.875, 0.875, 0.3145], ["Ga", 0.0, 0.0, 0.2696], ["Ga", 0.25, 0.25, 0.2696], ["Ga", 0.0, 0.5, 0.2696], ["Ga", 0.25, 0.75, 0.2696], ["Ga", 0.5, 0.0, 0.2696], ["Ga", 0.75, 0.25, 0.2696], ["Ga", 0.5, 0.5, 0.2696], ["Ga", 0.75, 0.75, 0.2696], ["As", 0.125, 0.375, 0.2246], ["As", 0.375, 0.125, 0.2246], ["As", 0.125, 0.875, 0.2246], ["As", 0.375, 0.625, 0.2246], ["As", 0.625, 0.375, 0.2246], ["As", 0.875, 0.125, 0.2246], ["As", 0.625, 0.875, 0.2246], ["As", 0.875, 0.625, 0.2246], ["Ga", 0.0, 0.25, 0.1797], ["Ga", 0.25, 0.0, 0.1797], ["Ga", 0.0, 0.75, 0.1797], ["Ga", 0.25, 0.5, 0.1797], ["Ga", 0.5, 0.25, 0.1797], ["Ga", 0.75, 0.0, 0.1797], ["Ga", 0.5, 0.75, 0.1797], ["Ga", 0.75, 0.5, 0.1797], ["As", 0.125, 0.125, 0.1348], ["As", 0.375, 0.375, 0.1348], ["As", 0.125, 0.625, 0.1348], ["As", 0.375, 0.875, 0.1348], ["As", 0.625, 0.125, 0.1348], ["As", 0.875, 0.375, 0.1348], ["As", 0.625, 0.625, 0.1348], ["As", 0.875, 0.875, 0.1348], ["Ga", 0.0044, 0.9982, 0.0859], ["Ga", 0.2491, 0.25, 0.0866], ["Ga", 0.9969, 0.5044, 0.0872], ["Ga", 0.2446, 0.7544, 0.0895], ["Ga", 0.4952, 0.002, 0.0895], ["Ga", 0.757, 0.2476, 0.0897], ["Ga", 0.5, 0.5015, 0.0906], ["Ga", 0.7516, 0.7489, 0.0865], ["As", 0.1209, 0.379, 0.0413], ["As", 0.3751, 0.1234, 0.0404], ["As", 0.1293, 0.87, 0.0389], ["As", 0.3754, 0.6319, 0.0474], ["As", 0.6304, 0.3789, 0.0488], ["As", 0.8869, 0.1333, 0.0425], ["As", 0.616, 0.8744, 0.0458], ["As", 0.8805, 0.6298, 0.0373], ["Ga", 0.9808, 0.2848, 0.9904], ["Ga", 0.2746, 0.9771, 0.9913], ["Ga", 0.0241, 0.7349, 0.9859], ["Ga", 0.2392, 0.5227, 0.0026], ["Ga", 0.5304, 0.2351, 0.0039], ["Ga", 0.7361, 0.0164, 0.0072], ["Ga", 0.4768, 0.7678, 0.9979], ["Ga", 0.7639, 0.4809, 0.9982], ["O", 0.2607, 0.2369, 0.495], ["Sn", 0.5788, 0.4358, 0.6417], ["Sc", 0.3725, 0.0654, 0.747], ["O", 0.0405, 0.7062, 0.5739], ["Sc", 0.6824, 0.8615, 0.6014], ["O", 0.548, 0.7762, 0.737], ["O", 0.2994, 0.7829, 0.8949], ["O", 0.8268, 0.0123, 0.7349], ["Sn", 0.5618, 0.6006, 0.7203], ["O", 0.336, 0.8285, 0.5832], ["O", 0.3895, 0.5522, 0.8768], ["O", 0.7649, 0.421, 0.6528], ["O", 0.534, 0.7438, 0.8463], ["O", 0.4101, 0.9679, 0.8719], ["Sc", 0.2519, 0.8868, 0.8437], ["Sn", 0.7765, 0.2261, 0.6392], ["O", 0.2751, 0.6932, 0.8055], ["O", 0.3492, 0.2431, 0.7299], ["Sn", 0.917, 0.6057, 0.6051], ["O", 0.7489, 0.7185, 0.501], ["O", 0.2582, 0.2818, 0.5774], ["O", 0.7645, 0.6548, 0.7155], ["Sc", 0.8894, 0.0852, 0.5419], ["O", 0.6444, 0.1292, 0.9797], ["O", 0.0823, 0.2761, 0.7594], ["O", 0.8223, 0.2205, 0.7756], ["O", 0.7922, 0.3023, 0.8889], ["O", 0.0774, 0.8142, 0.8264], ["Sc", 0.9328, 0.9209, 0.8069], ["O", 0.2326, 0.0075, 0.5479], ["Sc", 0.3645, 0.3651, 0.5258], ["O", 0.3838, 0.6022, 0.7267], ["O", 0.6567, 0.8828, 0.8997], ["O", 0.6878, 0.5241, 0.9484], ["O", 0.5902, 0.2543, 0.6307], ["O", 0.5262, 0.3225, 0.9542], ["O", 0.0565, 0.2692, 0.9387], ["Sc", 0.1414, 0.8597, 0.5735], ["Sn", 0.6643, 0.6109, 0.5425], ["Sc", 0.1517, 0.1607, 0.5342], ["O", 0.3217, 0.92, 0.7855], ["O", 0.9294, 0.3856, 0.8308], ["Sc", 0.83, 0.8403, 0.7193], ["O", 0.2828, 0.6066, 0.6364], ["Sn", 0.269, 0.5178, 0.8256], ["O", 0.212, 0.7527, 0.7228], ["O", 0.0065, 0.8509, 0.736], ["Sn", 0.232, 0.445, 0.6108], ["O", 0.7286, 0.0072, 0.5707], ["O", 0.3103, 0.134, 0.6494], ["O", 0.5081, 0.8519, 0.6364], ["O", 0.5881, 0.155, 0.8816], ["O", 0.8683, 0.4632, 0.7457], ["Sc", 0.367, 0.7712, 0.7558], ["O", 0.0394, 0.5968, 0.7042], ["Sc", 0.6345, 0.1495, 0.5465], ["Sn", 0.0154, 0.432, 0.7791], ["O", 0.0654, 0.4314, 0.5064], ["O", 0.4955, 0.6898, 0.9455], ["O", 0.1831, 0.3634, 0.8381], ["O", 0.5641, 0.534, 0.4984], ["O", 0.5588, 0.615, 0.6575], ["O", 0.7365, 0.598, 0.8459], ["Sc", 0.4993, 0.4914, 0.9335], ["Sc", 0.1034, 0.7054, 0.7743], ["O", 0.8106, 0.8974, 0.9795], ["O", 0.5782, 0.9764, 0.8048], ["Sn", 0.5434, 0.5667, 0.8367], ["Sc", 0.4497, 0.683, 0.609], ["O", 0.9877, 0.6425, 0.4925], ["O", 0.1601, 0.04, 0.9598], ["O", 0.5614, 0.2109, 0.7893], ["O", 0.4046, 0.3901, 0.6298], ["Sn", 0.4754, 0.8297, 0.9037], ["O", 0.3303, 0.4934, 0.9556], ["O", 0.8556, 0.3824, 0.4811], ["O", 0.1494, 0.6344, 0.9716], ["O", 0.8211, 0.5184, 0.5592], ["O", 0.8429, 0.3554, 0.9759], ["O", 0.0242, 0.1624, 0.6853], ["O", 0.1868, 0.3984, 0.6709], ["Sn", 0.5616, 0.9025, 0.6936], ["Sn", 0.952, 0.1474, 0.7409], ["Sn", 0.7691, 0.4789, 0.8923], ["O", 0.5233, 0.0341, 0.5061], ["Sn", 0.3984, 0.9448, 0.5396], ["O", 0.5677, 0.7558, 0.5644], ["O", 0.372, 0.9197, 0.6997], ["Sc", 0.8609, 0.2012, 0.8399], ["O", 0.5597, 0.5287, 0.5856], ["Sn", 0.8363, 0.8893, 0.919], ["O", 0.3369, 0.1478, 0.8088], ["Sn", 0.8769, 0.5374, 0.688], ["O", 0.7489, 0.1533, 0.497], ["O", 0.2838, 0.5096, 0.5521], ["O", 0.1997, 0.0605, 0.7274], ["O", 0.7248, 0.8772, 0.6679], ["O", 0.8038, 0.7412, 0.5831], ["Sc", 0.1252, 0.5868, 0.5329], ["O", 0.8611, 0.8205, 0.8607], ["O", 0.7947, 0.8016, 0.7818], ["O", 0.0522, 0.4758, 0.5886], ["O", 0.6216, 0.5671, 0.7787], ["O", 0.934, 0.5306, 0.9002], ["Sc", 0.2603, 0.6269, 0.9174], ["O", 0.1673, 0.5212, 0.7692], ["Sc", 0.6886, 0.0901, 0.7705], ["O", 0.9771, 0.7737, 0.9312], ["O", 0.0206, 0.0943, 0.4924], ["O", 0.7832, 0.2443, 0.5727], ["Sc", 0.4736, 0.3348, 0.757], ["O", 0.7945, 0.0285, 0.8249], ["Sn", 0.0744, 0.1028, 0.9115], ["O", 0.4588, 0.0484, 0.5896], ["O", 0.5596, 0.0555, 0.7221], ["Sc", 0.912, 0.7782, 0.5269], ["O", 0.906, 0.0493, 0.9083], ["Sc", 0.9301, 0.3686, 0.5468], ["O", 0.592, 0.4436, 0.8794], ["O", 0.8852, 0.8802, 0.4696], ["Sc", 0.797, 0.6146, 0.7836], ["O", 0.3843, 0.3965, 0.4616], ["O", 0.9701, 0.6134, 0.8041], ["Sc", 0.6614, 0.233, 0.9258], ["Sc", 0.9882, 0.6831, 0.8686], ["O", 0.0245, 0.0674, 0.7921], ["O", 0.4919, 0.2646, 0.5501], ["Sc", 0.3476, 0.9572, 0.6355], ["O", 0.3784, 0.8844, 0.4768], ["Sc", 0.6834, 0.8603, 0.8343], ["O", 0.1709, 0.0375, 0.8632], ["O", 0.0034, 0.2117, 0.5617], ["Sn", 0.4855, 0.0985, 0.8376], ["Sn", 0.4158, 0.221, 0.6083], ["Sc", 0.1609, 0.1779, 0.8166], ["O", 0.1437, 0.5716, 0.873], ["O", 0.197, 0.7501, 0.5129], ["Sc", 0.2228, 0.5698, 0.6973], ["O", 0.4244, 0.459, 0.8018], ["O", 0.9849, 0.9293, 0.5541], ["O", 0.0295, 0.2115, 0.8617], ["O", 0.1694, 0.9049, 0.6403], ["Sn", 0.1516, 0.9089, 0.7031], ["Sc", 0.0446, 0.3884, 0.8815], ["O", 0.5616, 0.4215, 0.7084], ["O", 0.401, 0.8911, 0.9685], ["Sc", 0.1966, 0.2269, 0.6938]]}, "structure_after_r2scan": {"lattice_angstrom": [[11.336, 0.0, 0.0], [0.0, 11.336, 0.0], [0.0, 0.0, 31.542]], "sites_fractional": [["Ga", 0.985, 0.9862, 0.4515], ["Ga", 0.2783, 0.2827, 0.4447], ["Ga", 0.9796, 0.4885, 0.4629], ["Ga", 0.2605, 0.7736, 0.4595], ["Ga", 0.4885, 0.9864, 0.4514], ["Ga", 0.787, 0.2516, 0.4584], ["Ga", 0.5083, 0.4954, 0.4476], ["Ga", 0.7746, 0.7607, 0.4499], ["As", 0.1198, 0.3828, 0.4063], ["As", 0.3802, 0.1249, 0.4042], ["As", 0.1279, 0.874, 0.4076], ["As", 0.3768, 0.6358, 0.4092], ["As", 0.6405, 0.3659, 0.4077], ["As", 0.8795, 0.1249, 0.4038], ["As", 0.6289, 0.8749, 0.4073], ["As", 0.8782, 0.6178, 0.4045], ["Ga", 0.0039, 0.2529, 0.3606], ["Ga", 0.2494, 0.9999, 0.3612], ["Ga", 0.0019, 0.7477, 0.3619], ["Ga", 0.251, 0.5052, 0.3628], ["Ga", 0.5071, 0.2525, 0.3613], ["Ga", 0.7503, 0.0029, 0.361], ["Ga", 0.5005, 0.7518, 0.3616], ["Ga", 0.7508, 0.4981, 0.3607], ["As", 0.125, 0.125, 0.3145], ["As", 0.375, 0.375, 0.3145], ["As", 0.125, 0.625, 0.3145], ["As", 0.375, 0.875, 0.3145], ["As", 0.625, 0.125, 0.3145], ["As", 0.875, 0.375, 0.3145], ["As", 0.625, 0.625, 0.3145], ["As", 0.875, 0.875, 0.3145], ["Ga", 0.0, 0.0, 0.2696], ["Ga", 0.25, 0.25, 0.2696], ["Ga", 0.0, 0.5, 0.2696], ["Ga", 0.25, 0.75, 0.2696], ["Ga", 0.5, 0.0, 0.2696], ["Ga", 0.75, 0.25, 0.2696], ["Ga", 0.5, 0.5, 0.2696], ["Ga", 0.75, 0.75, 0.2696], ["As", 0.125, 0.375, 0.2246], ["As", 0.375, 0.125, 0.2246], ["As", 0.125, 0.875, 0.2246], ["As", 0.375, 0.625, 0.2246], ["As", 0.625, 0.375, 0.2246], ["As", 0.875, 0.125, 0.2246], ["As", 0.625, 0.875, 0.2246], ["As", 0.875, 0.625, 0.2246], ["Ga", 0.0, 0.25, 0.1797], ["Ga", 0.25, 0.0, 0.1797], ["Ga", 0.0, 0.75, 0.1797], ["Ga", 0.25, 0.5, 0.1797], ["Ga", 0.5, 0.25, 0.1797], ["Ga", 0.75, 0.0, 0.1797], ["Ga", 0.5, 0.75, 0.1797], ["Ga", 0.75, 0.5, 0.1797], ["As", 0.125, 0.125, 0.1348], ["As", 0.375, 0.375, 0.1348], ["As", 0.125, 0.625, 0.1348], ["As", 0.375, 0.875, 0.1348], ["As", 0.625, 0.125, 0.1348], ["As", 0.875, 0.375, 0.1348], ["As", 0.625, 0.625, 0.1348], ["As", 0.875, 0.875, 0.1348], ["Ga", 0.0052, 0.9968, 0.0862], ["Ga", 0.2499, 0.2486, 0.0871], ["Ga", 0.9981, 0.5028, 0.0876], ["Ga", 0.2456, 0.7529, 0.0904], ["Ga", 0.4964, 0.0004, 0.0893], ["Ga", 0.7582, 0.2463, 0.0904], ["Ga", 0.502, 0.4993, 0.091], ["Ga", 0.7524, 0.7492, 0.0869], ["As", 0.1214, 0.3757, 0.0424], ["As", 0.3749, 0.1208, 0.0405], ["As", 0.1282, 0.8651, 0.0398], ["As", 0.3774, 0.6305, 0.0487], ["As", 0.6328, 0.3764, 0.0492], ["As", 0.8857, 0.1319, 0.0427], ["As", 0.6194, 0.8747, 0.0451], ["As", 0.88, 0.6277, 0.0384], ["Ga", 0.982, 0.2786, 0.9918], ["Ga", 0.2768, 0.9685, 0.9939], ["Ga", 0.0228, 0.7277, 0.9869], ["Ga", 0.2399, 0.5207, 0.0052], ["Ga", 0.5335, 0.2308, 0.0054], ["Ga", 0.7361, 0.0182, 0.0049], ["Ga", 0.4792, 0.7643, 0.9995], ["Ga", 0.7668, 0.4772, 0.9992], ["O", 0.2861, 0.2324, 0.4983], ["Sn", 0.5785, 0.4147, 0.6453], ["Sc", 0.3817, 0.0461, 0.7471], ["O", 0.0498, 0.6933, 0.5732], ["Sc", 0.6871, 0.8383, 0.6014], ["O", 0.5396, 0.7636, 0.736], ["O", 0.3, 0.768, 0.8964], ["O", 0.8357, 0.9945, 0.7355], ["Sn", 0.5623, 0.587, 0.7215], ["O", 0.34, 0.8162, 0.5817], ["O", 0.3955, 0.5396, 0.8793], ["O", 0.7694, 0.4032, 0.6562], ["O", 0.5442, 0.7204, 0.8498], ["O", 0.413, 0.9376, 0.8662], ["Sc", 0.2496, 0.8673, 0.8438], ["Sn", 0.7875, 0.2299, 0.6434], ["O", 0.2785, 0.6789, 0.8077], ["O", 0.351, 0.221, 0.7312], ["Sn", 0.9283, 0.5938, 0.6061], ["O", 0.7469, 0.6932, 0.5017], ["O", 0.262, 0.2684, 0.5802], ["O", 0.7659, 0.6425, 0.7162], ["Sc", 0.8994, 0.0733, 0.5449], ["O", 0.6463, 0.1329, 0.9779], ["O", 0.079, 0.2687, 0.747], ["O", 0.8242, 0.2013, 0.7746], ["O", 0.7877, 0.2761, 0.886], ["O", 0.0752, 0.7981, 0.8284], ["Sc", 0.9327, 0.9075, 0.8102], ["O", 0.2333, 0.0013, 0.5495], ["Sc", 0.4034, 0.3754, 0.5259], ["O", 0.3852, 0.5815, 0.7296], ["O", 0.6562, 0.8755, 0.8996], ["O", 0.692, 0.5189, 0.9491], ["O", 0.607, 0.233, 0.6404], ["O", 0.5194, 0.3225, 0.9579], ["O", 0.0643, 0.248, 0.9433], ["Sc", 0.1426, 0.8494, 0.5745], ["Sn", 0.6681, 0.5829, 0.5448], ["Sc", 0.1625, 0.1597, 0.5331], ["O", 0.2976, 0.9046, 0.7805], ["O", 0.9561, 0.3577, 0.8264], ["Sc", 0.8362, 0.8243, 0.7207], ["O", 0.2905, 0.5876, 0.6387], ["Sn", 0.2766, 0.499, 0.8282], ["O", 0.2122, 0.7267, 0.7224], ["O", 0.0118, 0.8273, 0.7376], ["Sn", 0.2385, 0.4305, 0.6107], ["O", 0.7301, 0.9771, 0.5676], ["O", 0.3135, 0.1189, 0.6512], ["O", 0.4991, 0.8333, 0.6386], ["O", 0.5385, 0.1452, 0.8877], ["O", 0.8552, 0.4477, 0.7471], ["Sc", 0.3637, 0.7512, 0.7573], ["O", 0.041, 0.5606, 0.7146], ["Sc", 0.6378, 0.1209, 0.5486], ["Sn", 0.0149, 0.4219, 0.7723], ["O", 0.0824, 0.4216, 0.5051], ["O", 0.502, 0.6829, 0.9482], ["O", 0.2059, 0.3386, 0.8432], ["O", 0.5508, 0.4996, 0.5041], ["O", 0.5593, 0.596, 0.6586], ["O", 0.7396, 0.5592, 0.8463], ["Sc", 0.4998, 0.4873, 0.9363], ["Sc", 0.1031, 0.6873, 0.7757], ["O", 0.8205, 0.9059, 0.9777], ["O", 0.5728, 0.9575, 0.8022], ["Sn", 0.5516, 0.5431, 0.8396], ["Sc", 0.4492, 0.6638, 0.6102], ["O", 0.9921, 0.6287, 0.4942], ["O", 0.1545, 0.0067, 0.9608], ["O", 0.5615, 0.1916, 0.7903], ["O", 0.408, 0.3657, 0.6347], ["Sn", 0.4778, 0.8119, 0.9035], ["O", 0.3309, 0.4894, 0.9586], ["O", 0.8669, 0.3756, 0.4815], ["O", 0.1491, 0.6292, 0.9734], ["O", 0.8263, 0.4992, 0.5628], ["O", 0.8548, 0.3623, 0.974], ["O", 0.9261, 0.185, 0.6777], ["O", 0.1876, 0.3845, 0.6704], ["Sn", 0.5671, 0.8854, 0.6926], ["Sn", 0.9591, 0.13, 0.7384], ["Sn", 0.7741, 0.4527, 0.8963], ["O", 0.5251, 0.0232, 0.507], ["Sn", 0.3948, 0.9372, 0.5391], ["O", 0.5756, 0.7242, 0.5684], ["O", 0.3484, 0.9164, 0.7005], ["Sc", 0.8764, 0.1812, 0.8369], ["O", 0.5653, 0.4969, 0.5878], ["Sn", 0.8349, 0.8738, 0.9177], ["O", 0.3362, 0.1227, 0.8064], ["Sn", 0.8787, 0.5243, 0.6898], ["O", 0.7579, 0.1514, 0.5022], ["O", 0.2995, 0.5002, 0.5542], ["O", 0.1299, 0.0591, 0.7172], ["O", 0.7272, 0.8596, 0.6678], ["O", 0.816, 0.727, 0.5844], ["Sc", 0.138, 0.5787, 0.5319], ["O", 0.8548, 0.7968, 0.8603], ["O", 0.7956, 0.7882, 0.7824], ["O", 0.0631, 0.4652, 0.5877], ["O", 0.6191, 0.5663, 0.7804], ["O", 0.9388, 0.5068, 0.8984], ["Sc", 0.2579, 0.6137, 0.9189], ["O", 0.1757, 0.5001, 0.7735], ["Sc", 0.6952, 0.0749, 0.7707], ["O", 0.9685, 0.7533, 0.9317], ["O", 0.0276, 0.0852, 0.4931], ["O", 0.7954, 0.2019, 0.5823], ["Sc", 0.4765, 0.3179, 0.7592], ["O", 0.7871, 0.0113, 0.8247], ["Sn", 0.0797, 0.0855, 0.9138], ["O", 0.4622, 0.034, 0.5905], ["O", 0.5566, 0.0356, 0.7222], ["Sc", 0.913, 0.7652, 0.5282], ["O", 0.9226, 0.0175, 0.8985], ["Sc", 0.9503, 0.3647, 0.5444], ["O", 0.5934, 0.4179, 0.8847], ["O", 0.8828, 0.8695, 0.4724], ["Sc", 0.7967, 0.5977, 0.7845], ["O", 0.3836, 0.3991, 0.4608], ["O", 0.97, 0.5958, 0.8044], ["Sc", 0.6376, 0.2328, 0.9208], ["Sc", 0.986, 0.6634, 0.869], ["O", 0.016, 0.068, 0.7973], ["O", 0.5062, 0.2513, 0.5549], ["Sc", 0.3449, 0.9423, 0.6351], ["O", 0.3768, 0.8815, 0.476], ["Sc", 0.6806, 0.8459, 0.833], ["O", 0.1808, 0.0242, 0.8649], ["O", 0.012, 0.2086, 0.5599], ["Sn", 0.4832, 0.0776, 0.8363], ["Sn", 0.4142, 0.2041, 0.608], ["Sc", 0.1675, 0.1613, 0.822], ["O", 0.1467, 0.554, 0.8733], ["O", 0.2053, 0.7382, 0.511], ["Sc", 0.2297, 0.5507, 0.6996], ["O", 0.4332, 0.4386, 0.8051], ["O", 0.9881, 0.9156, 0.5546], ["O", 0.0386, 0.1982, 0.8669], ["O", 0.1689, 0.8843, 0.6399], ["Sn", 0.1579, 0.8879, 0.7037], ["Sc", 0.0569, 0.3734, 0.8799], ["O", 0.5634, 0.4073, 0.7116], ["O", 0.4021, 0.8849, 0.9705], ["Sc", 0.2107, 0.2216, 0.6944]]}, "definitions": "The barrier for holes is the channel's valence edge less the insulator's, and that for electrons is the insulator's conduction edge less the channel's. By our own rule, the glass's valence edge passes over one filled level for every 20 anions, which in oxides usually puts it 0.2 to 0.7 eV under the highest, and with nitrogen can put it further. Its conduction edge passes over up to as many empty levels that are spread over fewer than ten atoms.", "notes_on_the_results": {"why_null": "Most of this design's stacks have no gap, so charge can cross their interfaces and pin the line-up. The mean barriers are left null, as are those of each stack with no gap."}, "run_times": ["r²SCAN and HSE06 on the channel's crystal in our DFT code (8 atoms): 46 s on 16 vCPUs (Intel Xeon).", "melt, quench and vibrations of the glass with PET-MAD, 6 runs (108 atoms): 2,103 to 2,204 s each on 4 vCPUs (AMD EPYC).", "r²SCAN relaxation of the glass in our DFT code, 6 runs (108 atoms): 97 to 537 s each on 16 vCPUs (AMD EPYC).", "levels of the glass in our DFT code, once with HSE06 and twice with dielectric-dependent PBE0, 6 runs (108 atoms): 332 to 601 s each on 16 vCPUs (AMD EPYC, Intel Xeon).", "melt and quench of the insulator on the channel with PET-MAD, 10 runs (235 atoms): 562 to 1,365 s each on 16 vCPUs (AMD EPYC, Intel Xeon).", "r²SCAN relaxation of the stack in our DFT code, 10 runs (235 atoms): 255 to 679 s each on 16 vCPUs (AMD EPYC, Intel Xeon)."]}